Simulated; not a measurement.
{"reaction": "[Ru(C₂H₈N₂)₂(H₂O)₂]³⁺ + C₂H₈N₂ ⇌ [Ru(C₂H₈N₂)₃]³⁺ + 2 H₂O", "what": "Binding of C₂H₈N₂, to give Ru(III) with 3 × ethylenediamine, at a net charge of +3", "ligand": {"name": "ethylenediamine", "as_a_neutral_molecule": "C₂H₈N₂", "SMILES_without_its_movable_protons,_and_with_its_donors_numbered": "[NH2:1]CC[NH2:2]"}, "about": "An equilibrium in water at 25 °C and infinite dilution, of the sort that decides what wet etches, cleans and polishes dissolve and keep in solution. A complex here has one central atom, and is given in its lowest form found, with whatever number of bound waters that has. Ions and ligands are crossed to fill series, so many of these species would really precipitate, polymerise or react further, or form too slowly to be seen, and none of that is considered.", "series": ["Binding of C₂H₈N₂, to give M(III) with 3 × ethylenediamine, at a net charge of +3", "Binding of L, with a charge of 0, to give Ru(III) with 3 × L, at a net charge of +3", "Binding of C₂H₈N₂, to give Ru(III) with n × ethylenediamine, at a net charge of +3"], "method": {"solvent": "There are two models of the water, both inside a continuum. The fuller one gives each solute 12 explicit outer waters, beyond any that are bound to its centre. The other has no outer waters. The continuum has no hydrogen bonds, and hydrates small or highly charged ions too weakly, so without outer waters a reaction that neutralises charge is often too favourable by many powers of ten.", "structures": "The learned potential OrbMol-v2, with a cheap continuum and corrections from DFT, searched the number of bound waters, the donors, the protons' places, the shape and the conformation. The lowest forms were then relaxed in B3LYP-D4 by PySCF, in C-PCM water with SMD's radii, with def2-SVP on H to F, def2-TZVP on heavier atoms (less the main groups' f functions), and diffuse functions on N, chalcogens and halogens. They were ranked by their free energy in ωB97M-V, the main method, less 8 kJ/mol for each bound water, which is our estimate of its gain from outer waters. The lowest was given outer waters, as were any close second and any likely form with one or two more bound waters, which may last only among outer ones. The lowest of those was then taken, by that method and the potential's vibrations, or by DFT's own where those were in doubt. It's used in every method. The model with no outer waters uses the form from which that cluster was begun, which needn't be its own lowest. Except under its clusters, a species is described below as it is with no outer waters.", "outer_waters": "The learned potential searched about 250 arrangements of the outer waters on that form, and B3LYP-D4 relaxed the whole of the likeliest cluster in which the solute keeps its protons and ligands. Its vibrations are from one-sided differences of DFT's forces, less the potential's estimate of their anharmonic error. A solute X has the chemical potential of X(H₂O)₁₂, less that of (H₂O)₁₂ at a twelfth of the liquid's concentration. One minimum so stands for the liquid's many arrangements. Bound waters may come off as it relaxes, which leaves more than 12 outer ones, and those further ones are subtracted at water's own chemical potential. The solute's conformation isn't searched again among the waters, so it may keep an inner hydrogen bond that they would really open. A free ligand, or an ion with only water's ligands, usually has the mean of two or three independent searches. Any CCSD(T) value with outer waters is ωB97M-V's, plus what CCSD(T) changes in the reaction without them, in which each proton is for this counted as H₃O⁺ less H₂O. There is none if a species has another form among the waters.", "free_energies": "All methods share the terms for nuclear motion: a rigid rotor with B3LYP-D4's unscaled harmonic vibrations, from differences of its forces, with Grimme's free-rotor entropy for modes under about 100 cm⁻¹. Small imaginary wavenumbers, which waters' nearly free turns often give, count as real. The terms include the spin's multiplicity and the symmetry number, which for a complex and its clusters is that of its donors on the nearest ideal polyhedron, halved if it's chiral and its ligand isn't. A linear complex has the whole molecule's, if that is larger. Other forms, conformers and orbital degeneracy aren't counted. Solutes are at 1 mol/L, and water is the pure liquid.", "energies": "Final energies are single points by PySCF, in the def2-TZVPD basis with density fitting, in SMD's continuum of water at 25 °C, with SMD18's radii for Br and I and at least 2 Å for each metal. Elements past Kr have def2's scalar-relativistic core potentials, and there is no other relativity, no spin–orbit coupling and no counterpoise correction. The second continuum is C-PCM, with 1.2 times the van der Waals radii (1.32 Å for H, and at least 2.4 Å for metals) and no surface tensions. The values in a vacuum are on the same structures. There most ions with two or more negative charges don't bind their last electrons, which only the basis holds in. Open shells are unrestricted. Several fillings of the centre's open shell were tried where its levels lie close.", "water": "With outer waters, a water molecule's chemical potential is the step from (H₂O)₁₂ to (H₂O)₁₃, by the means of about 16 searches of each. Without them, it's that of one molecule in the continuum, at 55.34 mol/L.", "properties": "Charges, spins and Wiberg's bond orders are of ωB97M-V's orbitals in SMD, in intrinsic atomic orbitals that are built on the free atoms' Hartree–Fock orbitals. The frontier levels are that calculation's too, where the lowest empty one is often a diffuse state, and the dipole is about the centre of mass.", "tests": "Of 464 species that were searched again with twice the starts, 13 came out over 14 kJ/mol lower with outer waters, which is 2.5 powers of ten in a constant, and 13 as much higher. The largest fall was 25 kJ/mol. Of 925 searches of outer waters on ions that had several, 1 ended over 25 kJ/mol above their middle one, or the lower of two. Such a stray is left out, but wouldn't be noticed in a complex with a ligand, which nearly always has only one. In 189 reactions with no outer waters, ωB97M-V/def2-QZVPPD was 2.9 kJ/mol from the main method on average (4.2% of their free energies' mean size). In 189 reactions with no outer waters, ωB97M-V by Psi4 was 0.9 kJ/mol from the main method on average (1.3% of their free energies' mean size).", "runs": "The runs below include those on rival forms, whose warnings needn't apply to the forms that are used."}, "doubts": ["Some of these results are doubtful; see the notes after them."], "results": [{"model": "with 12 outer waters", "equation": "[Ru(C₂H₈N₂)₂(H₂O)₂]³⁺ + C₂H₈N₂ ⇌ [Ru(C₂H₈N₂)₃]³⁺ + 2 H₂O", "known_error": "Against 553 binding constants that were measured, or follow from measured constants, ωB97M-V's values with 12 outer waters were 2.5 powers of ten off on average (50% of their mean size), with a mean error of +1.8. The other methods' average misses were: PBE0-D3(BJ) 3.3, r²SCAN-D4 2.9, CCSD(T) 2.5 (on 131). Between like-charged cases that differ only in the ion or the ligand, the 2741 changes were off by 67% of their measured mean size, and 92% of the 1754 of a power of ten or more had the right sign. Within one oxidation state, the 2708 changes were off by 67% of their measured mean size, and 92% of the 1736 of a power of ten or more had the right sign. The check of ωB97M-V, whose marks were 2 powers of ten, 50% and 85%, was missed. For the 172 with a ligand that we class, like this one, as binding by two donors, the mean error was +2.3, with a standard deviation of 1.8. For the 21 with this ligand, the mean error was +2.8, with a standard deviation of 1.6. Too few have this case's charges or this ion to give an error for those.", "scatter": "Independent searches of one solute's outer waters scatter by about 6 kJ/mol, which here is a standard deviation of about 1.5 in the value.", "log₁₀ K of binding": {"ωB97M-V": 15.2, "PBE0-D3(BJ)": 16.3, "r²SCAN-D4": 13.4}, "agreement": "The 3 methods agree in sign, and span 2.9, or 19% of ωB97M-V's value. They share the structures and the model of the water, whose errors aren't in that spread."}, {"model": "with no outer waters", "equation": "[Ru(C₂H₈N₂)₂(H₂O)₂]³⁺ + C₂H₈N₂ ⇌ [Ru(C₂H₈N₂)₃]³⁺ + 2 H₂O", "known_error": "Against 553 binding constants that were measured, or follow from measured constants, ωB97M-V's values with no outer waters were 9.3 powers of ten off on average (185% of their mean size), with a mean error of +9.3. The other methods' average misses were: PBE0-D3(BJ) 10.0, r²SCAN-D4 10.1, LC-ωPBE-D3(BJ) 10.4, CCSD(T) 9.1 (on 188). Between like-charged cases that differ only in the ion or the ligand, the 2741 changes were off by 121% of their measured mean size, and 93% of the 1754 of a power of ten or more had the right sign. Within one oxidation state, the 2708 changes were off by 120% of their measured mean size, and 93% of the 1736 of a power of ten or more had the right sign. The check of ωB97M-V, whose marks were 2 powers of ten, 50% and 85%, was missed. For the 172 with a ligand that we class, like this one, as binding by two donors, the mean error was +9.8, with a standard deviation of 4.6. For the 21 with this ligand, the mean error was +5.5, with a standard deviation of 1.2. Too few have this case's charges or this ion to give an error for those.", "log₁₀ K of binding": {"ωB97M-V": 20.1, "PBE0-D3(BJ)": 21.8, "r²SCAN-D4": 20.0, "LC-ωPBE-D3(BJ)": 22.6}, "agreement": "The 4 methods agree in sign, and span 2.6, or 13% of ωB97M-V's value. They share the structures and the model of the water, whose errors aren't in that spread.", "in_another_continuum": {"ωB97M-V in C-PCM": 23.2}}], "free_energy's_parts_kJ_per_mol": {"ωB97M-V energy in a vacuum": -182.5, "ωB97M-V SMD solvation": 62.2, "B3LYP-D4 nuclear motion, with spin and symmetry": 5.5, "total with no outer waters": -114.7, "ωB97M-V change to the model with outer waters": 27.9, "total with 12 outer waters": -86.8}, "species": [{"species": "[Ru(C₂H₈N₂)₂(H₂O)₂]³⁺", "spin": "doublet", "spins_tried": ["doublet"], "ωB97M-V_⟨S²⟩": 0.754, "coordination_number": 6, "shape": "octahedral", "opposite_each_other": ["H₂O and amine N of C₂H₈N₂", "H₂O and amine N of C₂H₈N₂", "amine N of C₂H₈N₂ and amine N of C₂H₈N₂"], "bonds_to_the_centre": [{"donor": "amine N of C₂H₈N₂", "B3LYP-D4_lengths_Å": [2.075, 2.075, 2.123, 2.123], "ωB97M-V_bond_orders": [0.49, 0.49, 0.4, 0.4]}, {"donor": "H₂O", "B3LYP-D4_lengths_Å": [2.095, 2.095], "ωB97M-V_bond_orders": [0.32, 0.32]}], "ωB97M-V_charges_e": {"Ru": 1.24, "C₂H₈N₂, on average": 0.66, "H₂O, on average": 0.21}, "ωB97M-V_spin_on_the_centre": 1.0, "most_positive_proton": {"on": "O", "ωB97M-V_charge_e": 0.451, "B3LYP-D4_bond_length_Å": 0.972}, "ωB97M-V_levels_eV": {"highest filled": -10.172, "lowest empty": -1.384}, "ωB97M-V_dipole_D": 3.54, "ωB97M-V_SMD_solvation_energy_kJ_per_mol": -1740.0, "B3LYP-D4_zero_point_energy_kJ_per_mol": 750.7, "symmetry_number": 1.0, "searched": {"relaxations by the learned potential": 1056, "constitutions ranked by DFT": 35, "forms that DFT began to relax": 23}, "its_clusters_with_outer_waters": [{"hydrogen_bonds_given_to_the_outer_waters": 9, "hydrogen_bonds_taken_from_them": 2, "ωB97M-V_charge_on_them_e": 0.49, "B3LYP-D4_bonds_to_the_centre_Å": {"amine N of C₂H₈N₂": [2.083, 2.086, 2.124, 2.125], "H₂O": [2.091, 2.095]}, "ωB97M-V_chemical_potential_less_that_with_no_outer_waters_kJ_per_mol": -34.1}]}, {"species": "C₂H₈N₂", "spin": "singlet", "most_positive_proton": {"on": "N", "ωB97M-V_charge_e": 0.289, "B3LYP-D4_bond_length_Å": 1.022}, "ωB97M-V_most_negative_donor's_charge_e": -0.72, "ωB97M-V_levels_eV": {"highest filled": -8.885, "lowest empty": 1.43}, "ωB97M-V_dipole_D": 0.48, "ωB97M-V_SMD_solvation_energy_kJ_per_mol": -39.3, "B3LYP-D4_zero_point_energy_kJ_per_mol": 288.7, "symmetry_number": 2, "searched": {"relaxations by the learned potential": 132, "constitutions ranked by DFT": 1, "forms that DFT began to relax": 5}, "its_clusters_with_outer_waters": [{"hydrogen_bonds_given_to_the_outer_waters": 0, "hydrogen_bonds_taken_from_them": 2, "ωB97M-V_charge_on_them_e": -0.24, "ωB97M-V_chemical_potential_less_that_with_no_outer_waters_kJ_per_mol": 13.5}, {"hydrogen_bonds_given_to_the_outer_waters": 1, "hydrogen_bonds_taken_from_them": 2, "ωB97M-V_charge_on_them_e": -0.2, "ωB97M-V_chemical_potential_less_that_with_no_outer_waters_kJ_per_mol": 15.6}, {"hydrogen_bonds_given_to_the_outer_waters": 1, "hydrogen_bonds_taken_from_them": 2, "ωB97M-V_charge_on_them_e": -0.24, "ωB97M-V_chemical_potential_less_that_with_no_outer_waters_kJ_per_mol": 13.2}]}, {"species": "[Ru(C₂H₈N₂)₃]³⁺", "spin": "doublet", "spins_tried": ["doublet"], "ωB97M-V_⟨S²⟩": 0.754, "coordination_number": 6, "shape": "octahedral", "bonds_to_the_centre": [{"donor": "amine N of C₂H₈N₂", "B3LYP-D4_lengths_Å": [2.119, 2.12, 2.122, 2.122, 2.123, 2.123], "ωB97M-V_bond_orders": [0.41, 0.41, 0.4, 0.4, 0.4, 0.4]}], "ωB97M-V_charges_e": {"Ru": 1.17, "C₂H₈N₂, on average": 0.61}, "ωB97M-V_spin_on_the_centre": 1.03, "most_positive_proton": {"on": "N", "ωB97M-V_charge_e": 0.347, "B3LYP-D4_bond_length_Å": 1.026}, "ωB97M-V_levels_eV": {"highest filled": -9.975, "lowest empty": -1.353}, "ωB97M-V_dipole_D": 0.05, "ωB97M-V_SMD_solvation_energy_kJ_per_mol": -1655.4, "B3LYP-D4_zero_point_energy_kJ_per_mol": 925.8, "symmetry_number": 3.0, "searched": {"relaxations by the learned potential": 308, "constitutions ranked by DFT": 11, "forms that DFT began to relax": 9}, "other_forms": [{"form": "[Ru(C₂H₈N₂)₂(C₂H₉N₂)(OH)]³⁺", "spin": "doublet", "shape": "octahedral", "donors": {"amine N of C₂H₈N₂": 4, "amine N of C₂H₉N₂": 1, "OH": 1}, "the_ligands'_movable_protons_are_on": {"amine N": 1}, "free_energy_above_it_with_no_outer_waters_kJ_per_mol": {"ωB97M-V": 31.5, "PBE0-D3(BJ)": 28.8, "r²SCAN-D4": 19.2, "LC-ωPBE-D3(BJ)": 36.2}}], "B3LYP-D4_harmonic_wavenumbers_cm⁻¹": "114 126 128 138 144 172 200 221 230 275 305 311 315 338 343 415 420 428 476 480 520 552 556 557 689 708 731 738 757 786 885 886 891 891 892 894 1001 1002 1010 1014 1015 1016 1073 1077 1078 1103 1106 1126 1134 1138 1144 1190 1203 1207 1276 1277 1282 1316 1317 1327 1331 1333 1342 1384 1386 1387 1424 1428 1430 1458 1465 1469 1471 1479 1481 1582 1582 1589 1591 1593 1598 3074 3074 3075 3075 3075 3076 3130 3130 3131 3140 3140 3141 3448 3449 3450 3451 3452 3453 3511 3512 3513 3514 3515 3516", "B3LYP-D4_atoms_Å": "Ru 0.000 0.000 0.000; N 1.767 0.923 -0.730; C 2.744 -0.126 -1.132; C 1.994 -1.247 -1.823; N 0.877 -1.688 -0.941; H 1.532 1.503 -1.544; H 2.201 1.561 -0.056; H 3.518 0.293 -1.791; H 3.232 -0.496 -0.218; H 2.665 -2.088 -2.051; H 1.554 -0.892 -2.766; H 0.214 -2.254 -1.480; H 1.242 -2.316 -0.216; N -1.778 -0.997 0.591; C -2.880 -0.644 -0.347; C -2.324 -0.610 -1.756; N -1.129 0.280 -1.776; H -2.063 -0.787 1.553; H -1.621 -2.010 0.567; H -3.707 -1.364 -0.267; H -3.257 0.349 -0.059; H -1.996 -1.614 -2.064; H -3.082 -0.260 -2.471; H -1.434 1.259 -1.821; H -0.594 0.122 -2.635; N -0.719 1.732 0.988; C 0.098 1.983 2.208; C 0.370 0.649 2.874; N 0.981 -0.257 1.861; H -1.706 1.640 1.247; H -0.678 2.550 0.370; H -0.424 2.670 2.890; H 1.040 2.455 1.892; H 1.034 0.765 3.743; H -0.570 0.190 3.213; H 0.911 -1.230 2.180; H 1.987 -0.069 1.792", "its_clusters_with_outer_waters": [{"hydrogen_bonds_given_to_the_outer_waters": 7, "hydrogen_bonds_taken_from_them": 0, "ωB97M-V_charge_on_them_e": 0.31, "B3LYP-D4_bonds_to_the_centre_Å": {"amine N of C₂H₈N₂": [2.109, 2.113, 2.117, 2.123, 2.123, 2.132]}, "ωB97M-V_chemical_potential_less_that_with_no_outer_waters_kJ_per_mol": -10.1}], "the_first_cluster's_B3LYP-D4_atoms_Å": "Ru 0.000 0.000 0.000; N 1.536 0.585 -1.333; C 2.384 -0.586 -1.668; C 1.499 -1.809 -1.817; N 0.657 -1.928 -0.598; H 1.088 0.939 -2.194; H 2.143 1.346 -1.005; H 2.957 -0.404 -2.591; H 3.099 -0.733 -0.846; H 2.104 -2.716 -1.960; H 0.835 -1.701 -2.688; H -0.098 -2.598 -0.760; H 1.245 -2.336 0.147; N -1.609 -0.680 1.206; C -2.885 -0.542 0.457; C -2.645 -0.931 -0.989; N -1.498 -0.141 -1.511; H -1.681 -0.188 2.101; H -1.459 -1.675 1.444; H -3.672 -1.168 0.902; H -3.206 0.509 0.519; H -2.377 -1.996 -1.060; H -3.546 -0.763 -1.596; H -1.813 0.804 -1.752; H -1.169 -0.546 -2.391; N -0.488 1.971 0.586; C 0.552 2.479 1.519; C 0.948 1.351 2.451; N 1.336 0.180 1.622; H -1.407 2.017 1.036; H -0.544 2.595 -0.241; H 0.183 3.351 2.079; H 1.416 2.795 0.919; H 1.777 1.653 3.108; H 0.097 1.059 3.085; H 1.302 -0.671 2.202; H 2.318 0.293 1.339; O -1.146 -3.481 1.934; H -1.832 -3.940 2.440; H -0.848 -4.122 1.237; O 2.107 4.697 -0.939; H 2.736 3.946 -0.826; H 2.551 5.312 -1.543; O 0.963 -2.332 3.213; H 0.164 -2.796 2.856; H 1.048 -2.611 4.136; O -0.296 -5.239 0.048; H -0.367 -4.925 -0.867; H 0.660 -5.434 0.179; O 4.255 0.804 1.334; H 4.705 1.115 2.133; H 4.612 -0.107 1.158; O 3.763 2.519 -0.690; H 4.025 1.923 0.057; H 4.440 2.402 -1.372; O 2.701 -3.043 1.224; H 2.646 -4.009 1.066; H 2.177 -2.864 2.039; O -2.104 5.770 -2.170; H -2.677 5.946 -1.407; H -2.719 5.605 -2.902; O 5.055 -1.746 0.894; H 4.215 -2.262 1.007; H 5.329 -1.903 -0.022; O -0.309 3.687 -1.757; H -0.945 4.425 -1.896; H 0.553 4.105 -1.512; O 2.393 -5.747 0.590; H 2.516 -6.404 1.293; H 2.943 -6.061 -0.146; O 0.059 1.767 -3.638; H 0.595 2.122 -4.361; H -0.097 2.536 -3.032"}], "notes_on_the_results": {"doubts": ["C₂H₈N₂: In a cluster with outer waters: It has an imaginary wavenumber of 102i cm⁻¹, which was counted as real, so it may not be a minimum."]}, "run_times": ["a search by a learned potential (OrbMol-v2, with a cheap continuum), with single points by B3LYP-D4 in C-PCM water in PySCF, 2 runs (37 atoms): 692 to 1,030 s each on 16 vCPUs (AMD EPYC).", "relaxation of the likeliest forms by B3LYP-D4 in C-PCM water, in PySCF, 4 runs (34 to 40 atoms): 1,594 to 3,450 s each on 16 vCPUs (AMD EPYC).", "a search by a learned potential (OrbMol-v2, with a cheap continuum), with single points and forces by B3LYP-D4 in C-PCM water in PySCF, 3 runs (37 to 46 atoms): 822 to 1,545 s each on 16 vCPUs (AMD EPYC, Intel Xeon).", "a search by a learned potential (OrbMol-v2, with a cheap continuum), with single points by B3LYP-D4 in C-PCM water in PySCF, 2 runs (3 to 12 atoms): 18 to 60 s each on 8 vCPUs (AMD EPYC).", "relaxation of the likeliest forms by B3LYP-D4 in C-PCM water, in PySCF, 2 runs (3 to 12 atoms): 17 to 76 s each on 4 vCPUs (AMD EPYC).", "vibrations by B3LYP-D4 in C-PCM water, in PySCF, 2 runs (3 to 12 atoms): 5 to 132 s each on 4 vCPUs (AMD EPYC).", "def2-TZVPD single points in PySCF, in four functionals in SMD water, and in ωB97M-V also in C-PCM and a vacuum, 7 runs (3 to 31 atoms): 11 to 1,242 s each on 4 vCPUs (AMD EPYC, Intel Xeon).", "def2-TZVPD single points in PySCF, in four functionals in SMD water, and in ωB97M-V also in C-PCM and a vacuum, 7 runs (34 to 40 atoms): 1,077 to 1,775 s each on 8 vCPUs (AMD EPYC, Intel Xeon).", "vibrations by B3LYP-D4 in C-PCM water, in PySCF (31 atoms): 1,385 s on 16 vCPUs (AMD EPYC).", "a search of outer waters by a learned potential (OrbMol-v2, with a cheap continuum), 5 runs (48 to 73 atoms): 456 to 2,094 s each on 32 vCPUs (AMD EPYC, Intel Xeon).", "relaxation with outer waters by B3LYP-D4 in C-PCM water, in PySCF, 2 runs (67 to 73 atoms): 1,187 to 1,917 s each on 32 vCPUs (AMD EPYC).", "vibrations with outer waters by B3LYP-D4 in C-PCM water, in PySCF, 15 runs (48 to 73 atoms): 1,394 to 6,013 s each on 32 vCPUs (AMD EPYC, Intel Xeon).", "def2-TZVPD single points in PySCF, in three functionals in SMD water, 2 runs (67 to 73 atoms): 1,737 to 1,945 s each on 32 vCPUs (AMD EPYC).", "relaxation with outer waters by B3LYP-D4 in C-PCM water, in PySCF, 3 runs (48 atoms): 734 to 1,024 s each on 16 vCPUs (AMD EPYC).", "def2-TZVPD single points in PySCF, in three functionals in SMD water, 3 runs (48 atoms): 549 to 678 s each on 16 vCPUs (AMD EPYC).", "vibrations by B3LYP-D4 in C-PCM water, in PySCF, 3 runs (37 to 40 atoms): 1,040 to 1,733 s each on 32 vCPUs (AMD EPYC)."]}